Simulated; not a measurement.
{"formula": "LuNi2B2C", "space_group": "I4/mmm", "property": "relaxed structure and ground state", "method": {"name": "revPBE", "program": "dft", "in_general": "The crystal is relaxed with density functional theory in a plane-wave PAW code, using revPBE, a GGA functional, with spin. DFT starts from a learned potential's guess (PET-MAD or PET-OMat) where that lies near the starting structure, and from the starting structure too where the guess goes far. A few collinear magnetic orders are tried wherever a moment survives, and the relaxation keeps the starting symmetry unless such an order lowers it. All this is at 0 K, for perfectly ordered crystals, without zero-point energy, spin–orbit coupling, a Hubbard U or long-range dispersion forces."}, "values": {"volume_Å3_per_atom": 10.78, "density_g_per_cm3": 8.37, "formation_energy_eV_per_atom": -0.474, "band_gap_eV": 0.0, "magnetic_order": "none"}, "structure": {"cell": {"a": 3.49, "c": 10.621}, "sites": [["Lu", "2a", 0, 0, 0], ["Ni", "4d", 0, 0.5, 0.25], ["B", "4e", 0, 0, 0.359], ["C", "2b", 0, 0, 0.5]], "relaxed_in": "revPBE", "starting_structure": "a calculated one from the Materials Project", "before_relaxation": {"space_group": "I4/mmm", "cell": {"a": 3.466, "c": 10.546}, "sites": [["Lu", "2a", 0, 0, 0], ["Ni", "4d", 0, 0.5, 0.25], ["B", "4e", 0, 0, 0.359], ["C", "2b", 0, 0, 0.5]]}}, "notes_on_the_results": {"notes": ["Relaxed LuNi₂B₂C: space group I4/mmm, 6 atoms in the primitive cell, 10.78 Å³ per atom, 8.37 g/cm³", "Neighbours: Lu has 4 C at 2.47 Å, 8 B at 2.89 Å, 8 Ni at 3.18 Å and 4 Lu at 3.49 Å. Ni has 4 B at 2.09 Å, 4 Ni at 2.47 Å and 4 Lu at 3.18 Å [NiB₄ tetrahedron]. B has 1 C at 1.50 Å and 4 Ni at 2.09 Å. C has 2 B at 1.50 Å (180° apart) and 4 Lu at 2.47 Å.", "Formation energy: −0.474 eV per atom, from hcp Lu (space group P6_3/mmc), ferromagnetic fcc Ni (space group Fm-3m), α-rhombohedral B (space group R-3m) and graphite (space group P6_3/mmc).", "Magnetism: no moments. No lower state came from starting with parallel or opposed spins.", "Band gap (revPBE): none, so it is a metal. The density of states at the Fermi level, averaged over about 0.1 eV, is 0.59 per eV per atom."]}, "run_times": {"this_calculation": ["revPBE single point, 11 runs: from 3 s (6 atoms, 512 k-points, light settings) to 27 s (6 atoms, 512 k-points, spin-polarised, light settings) on 4 vCPUs, summing to 2.5 min.", "revPBE relaxation (6 atoms, 800 k-points, 6 steps): 44 s on 4 vCPUs (Intel Xeon).", "revPBE single point with band energies (6 atoms, 800 k-points, bands at 278 k-points): 11 s on 4 vCPUs (AMD EPYC).", "Together these used 14 vCPU-minutes."]}}